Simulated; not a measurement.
{"formula": "GaV4S8", "space_group": "F-43m", "property": "the elastic constants, and the bulk, shear and Young's moduli", "method": {"name": "small strains, starting from the crystal as relaxed in r²SCAN", "program": "our DFT code", "run_in": "r²SCAN", "as_run": ["Our DFT code strained the relaxed crystal, in r²SCAN."], "in_general": "The cell is strained slightly along each independent direction, its atoms are relaxed, and the elastic constants are read from the stresses, in the ground state's own method and magnetic order. The moduli are Hill's means for a dense polycrystal at 0 K. They say how a perfect crystal gives at first, and nothing of when it yields or breaks. Our DFT code, VASP or ABINIT gives the forces and stresses, and our own scripts fit the constants to them. Outside our DFT code they also relax the atoms, and they correct VASP's stress for its cutoff.", "caveats": ["The ground state's runs didn't search the filling of the open d or f shell, so a state of lower energy, perhaps with a gap, may have been missed."]}, "notes": ["Our DFT code strained the relaxed crystal, in r²SCAN."], "values": {"bulk_modulus_in_GPa": 81, "shear_modulus_in_GPa": 51, "Young's_modulus_in_GPa": 126}, "structure": {"cell": {"a": 9.703}, "sites": [["Ga", "4a", 0, 0, 0], ["V", "16e", 0.3938, 0.3938, 0.3938], ["S", "16e", 0.1357, 0.1357, 0.1357], ["S", "16e", 0.6284, 0.6284, 0.6284]], "relaxed_in": "r²SCAN", "starting_structure": "a measured one from the Crystallography Open Database"}, "notes_on_the_results": {"notes": ["Elastic constants in GPa (atoms relaxed under strains of about 2%): C₁₁ = 137, C₁₂ = 53.2, C₄₄ = 57.4.", "A polycrystal, by Hill's mean: bulk modulus 81.1 GPa, shear modulus 50.6 GPa, Young's modulus 126 GPa, Poisson's ratio 0.24."]}, "run_times": {"this_calculation": ["Our DFT code, r²SCAN relaxation in a fixed cell for the elastic constants, 3 runs (13 atoms, 10×10×10 k-mesh, spin-polarised): from 79 s (3 steps) to 12 min (9 steps) on 16 vCPUs, summing to 18 min."]}}